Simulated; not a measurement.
{"formula": "NaYbCl4", "space_group": "P2/c", "property": "magnetic ground state among collinear orders", "method": {"name": "r²SCAN+rVV10", "program": "dft", "known_error": "On compounds of Ce, Yb and the actinides in our tests, it told rightly whether a magnet has a net moment or is an antiferromagnet in 29 of 41, and gave moments to 30 of 43 that have no magnetic order. Its competing phases and elements may have used any of our builds. Put on one zero, their energies agreed within 0.13 meV per atom in nine of ten, but about one magnetic run in fifty ended in another state."}, "notes": ["The moments are spins alone, and a site's is that within a sphere whose radius is about 0.4 of its atom's shortest bond.", "A label such as Cl1 counts that element's sites, in the structure's order.", "The values with spin–orbit coupling rest on a further run, with no atom moved and the spins started along c. All the others leave it out.", "r²SCAN binds trivalent Yb too weakly, by about 0.6 eV for each Yb atom beyond its usual error, and divalent YbCl₂ by 0.4, in our tests against measurement. It also puts Yb's filled 4f levels too high, which narrows the gap of a compound of divalent Yb or closes it.", "Beside the open 4f shell of trivalent Ce, Eu or Yb, the gap in r²SCAN+rVV10 usually opens at the 4f levels, and was 4 to 8 times too narrow in our tests on five oxides."], "caution": "Some of these results are doubtful; see the notes after them.", "values": {"magnetic_order": "antiferromagnetic", "kind_of_order_is_decided_in_this_method": false, "net_moment_μB_per_formula_unit": 0.0, "site_moments_μB": {"Yb": [0.87, -0.87], "Cl1": [0.03, -0.03]}, "with_spin_orbit": {"sizes_of_spin_moments_μB": {"Yb": 0.8}}, "without_it_on_the_same_k_points": {"sizes_of_spin_moments_μB": {"Yb": 0.87}}, "list_of_orders": [{"order": "spins opposed in all of the Yb–Yb pairs at 4.06 Å, none at 6.16 Å and none at 6.24 Å", "energy_meV_per_magnetic_atom": -3.1}, {"order": "spins opposed in all of the Yb–Yb pairs at 4.06 Å, none at 6.16 Å and all at 6.24 Å", "energy_meV_per_magnetic_atom": -3.1}, {"order": "spins opposed in all of the Yb–Yb pairs at 4.06 Å, all at 6.16 Å and all at 6.24 Å", "energy_meV_per_magnetic_atom": -2.9}, {"order": "spins opposed in all of the Yb–Yb pairs at 4.06 Å, all at 6.16 Å and none at 6.24 Å", "energy_meV_per_magnetic_atom": -2.9}, {"order": "the ground state's order (spins opposed in half of the Yb–Yb pairs at 4.06 Å, half at 6.16 Å and none at 6.24 Å)", "energy_meV_per_magnetic_atom": -2.7}, {"order": "parallel spins", "energy_meV_per_magnetic_atom": 0}]}, "structure": {"cell": {"a": 6.115, "b": 7.608, "c": 6.719, "beta": 91.77}, "sites": [["Na", "2e", 0, 0.1414, 0.25], ["Yb", "2f", 0.5, 0.6507, 0.25], ["Cl", "4g", 0.2483, 0.1239, 0.5919], ["Cl", "4g", 0.2695, 0.393, 0.07]], "relaxed_in": "r²SCAN+rVV10", "starting_structure": "a guess, made by putting other elements into another crystal's structure, and relaxing or resizing it with learned potentials"}, "ground_state": {"method": "r²SCAN+rVV10", "program": "dft", "energy_above_hull_meV_per_atom": 0}, "notes_on_the_results": {"notes": ["By their coarse meshes of k-points, the list's energies can be several meV off.", "The magnetic order is undecided, since the states that were compared may fill their orbitals differently. The values are for the one that ends lowest. Spins are opposed in half of the Yb–Yb pairs at 4.07 Å. The spins form (001) layers 3.4 Å apart, two up and two down.", "This is the lowest state found from 13 collinear starts. The list's distances and energies, per Yb, are from rougher runs with fewer k-points, on the structure relaxed from parallel spins. With the two compared states relaxed and with the full k-points, this state lies 19.5 meV per Yb below parallel spins. The order that is lowest in the list has no final run to set against this one, so the pattern of the opposed spins is in doubt. The list leaves out further states, from −2.8 up.", "This order ends lower than in the list, after a relaxation that strains the crystal by up to 2.0% and shifts atoms by up to 0.04 Å.", "In our runs on such 4f spins, the parallel order and the best opposed one mostly lie within a few meV, so a difference this large probably comes from another filling of the 4f orbitals. So the order is in doubt."]}}